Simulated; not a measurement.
{"formula": "Zn2SnO4", "space_group": "P4_122", "property": "point defect", "of": {"defect": "Li on Zn's site", "site": ["Zn", "4a", 0, 0.2249, 0]}, "method": {"name": "r²SCAN supercell at one k-point, searched from several starting structures in PBEsol, corrected for its size, and set against HSE06's band edges, with the energies of the states that are stable or nearly so from a larger supercell of 280 atoms", "program": "VASP 6.6.1, with our DFT code for the band edges and the permittivity, and pydefect 0.10.1 for the correction", "known_error": "Twenty-four acceptors' levels were 0.26 eV from measured ones on average, and mostly too deep, and localised holes were up to 0.8 eV too deep; formation energies were 0.5 eV off for Schottky and Frenkel pairs, nearly all in halides, and a like calculation of neutral oxygen vacancies was 0.8 eV off; those tests had no larger supercell, with which 21 acceptors' error fell from 0.22 to 0.16 eV."}, "notes": ["The remaining notes are on the crystal's structure and ground state.", "The gap of an oxide of Zn, Cd, In or tetravalent Sn in r²SCAN is often half the real one."], "caution": "Some of these results are doubtful; see the notes after them.", "values": {"host_band_gap_eV": 3.26, "stable_charges": [1, 0, -1], "transition_levels": [{"charges": "+1/0", "above_valence_band_eV": null, "below_conduction_band_eV": null}, {"charges": "0/-1", "above_valence_band_eV": 0.88, "below_conduction_band_eV": 2.38, "kind": "hole localised at the defect"}], "formation_energy_with_fermi_level_at_valence_band_top_eV": {"+1": 1.53, "0": 1.73, "-1": 2.61}, "formation_energy_with_fermi_level_in_mid_gap_eV": 0.98, "growth_for_these_energies": {"favours_the_defect": "most", "chemical_potentials_from_elements_at_0_K_eV": {"Li": -2.93, "Zn": -2.17}, "in_equilibrium_with": ["the phases into which the crystal would decompose, in its place", "O₂ gas at 1000 K and 1 bar", "solid ZnO from the Materials Project", "solid Li₂ZnSn₃O₈ from the Materials Project"]}, "unpaired_electrons": {"+1": 0, "0": 1, "-1": 0}}, "structure": {"cell": {"a": 6.133, "c": 8.615}, "sites": [["Zn", "4a", 0, 0.2249, 0], ["Zn", "4c", 0.2538, 0.2538, 0.375], ["Sn", "4b", 0.5, 0.234, 0], ["O", "8d", 0.0102, 0.2554, 0.7561], ["O", "8d", 0.2574, 0.4776, 0.9901]], "relaxed_in": "r²SCAN", "starting_structure": "a calculated one from the Alexandria database"}, "ground_state": {"method": "r²SCAN", "program": "our DFT code", "energy_above_hull_meV_per_atom": 8, "magnetic_order": "none"}, "notes_on_the_results": {"notes": ["Charges from +1 to −1 were calculated, in a supercell of 112 atoms whose images lie 12.2 Å apart. There, at one mean-value k-point, away from Γ, VASP relaxed 30 defect structures with PBEsol, and then, with r²SCAN, the best at each charge that the defect held. A relaxation stops, often at its first step in the second functional, once it is predicted to gain under 4 meV more in the first or 8 meV in the second, and that gain is counted. One that runs out of steps may have up to 50 meV left. The size correction (after Kumagai and Oba) uses a static permittivity of 11.0. Each of two sites of Zn had its own search through the charges. The numbers here are for the site Zn1, on which the defect costs least in r²SCAN, to within 0.05 eV, at a charge of 0.", "Aligned by the mean electrostatic potential, HSE06's valence-band top lies 0.96 eV below r²SCAN's, and its conduction-band bottom 0.29 eV above r²SCAN's, whose gap is 2.01 eV with the supercell's settings. These values leave out spin–orbit coupling, which hardly changes the ground state's gap. Unless it is said below, a deep level stays put while those edges move, so its depth changes by that edge's shift.", "With r²SCAN, VASP also relaxed the states that are stable or nearly so in a larger supercell, of 280 atoms whose images lie 16.2 Å apart, and corrected them likewise. That changed their energies by −0.02 eV at +1, +0.01 eV at 0 with the hole trapped and −0.02 eV at −1. The results include those changes, while the structures, the relaxation that follows a capture and any other state's energy are the first cell's. Counting from the valence-band top, the first cell alone gave (+1/0) unsettled at 0.17 eV; (0/−1) at 0.91 eV.", "The level (+1/0) isn't settled, since if the localised hole comes out too deep, it comes out too near the valence band. The crossing (+1/−1) doesn't depend on that, and lies 0.54 eV above the valence-band top. At the level (0/−1) the hole is localised on and around one Zn (one with 6 O neighbours). Its energy is taken from the orbital that it empties, in the distorted cell with that orbital filled, since r²SCAN would spread it out, and moves with the valence-band top from r²SCAN to HSE06.", "At a charge of −1, it has 6 O at 2.03 to 2.27 Å, where Zn had 6 O at 2.05 to 2.21 Å. At a charge of +1, it has 6 O at 1.95 to 2.37 Å, where Zn had 6 O at 2.05 to 2.21 Å, and lies 0.3 Å off the site, and 2 O atoms have moved 0.8 to 0.9 Å off their sites. At a charge of 0 the defect has the localised hole. 32% of its orbital is on one Zn, with 53% in all on four O nearby. The Zn's 6 bonds to O, of 2.01 to 2.27 Å, change by between −0.18 and +0.03 Å.", "These energies put the crystal 8 meV per atom above its competing phases of other formulas, which is within the functional's error, so it is taken as level with them, which narrows the chemical potentials' range or fixes them.", "The following capture's numbers are only for information, and aren't settled, since the carrier is loosely trapped, and in GaN such a one's emission came out 0.8 eV too low. At a charge of 0 the defect can capture an electron from the conduction-band bottom, which frees 2.38 eV. The atoms then move, by 1.7 amu^½ Å in mass-weighted distance, and give 0.69 eV to phonons, so the emission peaks at 1.69 eV. Of that relaxation, 0.26 eV is the correction for the cell's size, mostly for the ions' polarisation beyond it. The motion and its forces are only those within the cell. By the forces that set off that motion, the phonons' mean energy is 62 meV, and so the Huang–Rhys factor is 11. That makes the band 0.49 eV wide at half its height in the cold, and 0.54 eV at 300 K. The two states' parabolas cross 1.0 eV up, which is the classical barrier to capture without light. Any error in HSE06's gap passes into these energies.", "The levels on the other site are only for information, and are from r²SCAN's energies in the first supercell, counted from HSE06's valence-band top. On Zn2 it costs 0.23 eV more in mid-gap, and has (0/−1) at 0.92 eV.", "By this method a hole also traps itself in the perfect crystal, by 0.42 eV, so no more than the rest of its depth binds it to the defect.", "These numbers aren't settled, and are only for information. Counted from the valence-band top, the runs put the level (+1/0) at 0.20 eV.", "O₂ is taken as no richer than at 1000 K and 1 bar, and all else is at 0 K. With the Fermi level less than 0.65 eV below the conduction-band bottom its energy is below zero, so it would form until it had pushed the Fermi level back.", "In GaN, two holes that spread as far over their neighbours as this one still came out about 0.2 eV too deep in the larger supercell. This Li has no valence electron left to give once the defect's charge is −1, so at +1 the further holes are on the host's atoms, some of which may have formed a new bond. Only the nearest neighbours are listed, so longer bonds may be left out. An element's sites are numbered in the order in which the structure lists them. HSE06 often makes so wide a gap too narrow, by a few tenths of an eV or, in the widest, by over 2 eV, so levels may lie further from one edge or both than is given, and one just inside the true gap may be missed. The edges' error also passes into the formation energies of charged states, and of those with a shallow or localised carrier."]}, "run_times": {"this_property": ["Our DFT code, HSE06 single point with band energies (28 atoms, 32 k-points, bands at 2 k-points): 2.3 min on 16 vCPUs (AMD EPYC).", "Our DFT code, r²SCAN single point with band energies (28 atoms, 64 k-points, bands at 4 k-points): 20 s on 4 vCPUs (AMD EPYC).", "Our DFT code, r²SCAN DFPT Γ-point phonons, permittivity and Born charges with their ground state (28 atoms, 54 k-points, further k-points of its own for the field's response): 2.7 min on 16 vCPUs (AMD EPYC).", "pydefect, finite-size charge corrections, 41 runs: 2 to 3 s each on 4 vCPUs, summing to 1.8 min.", "Its runs, timed or not, include those on the perfect crystal, and any on an element, but not those behind its hull of competing phases."]}}